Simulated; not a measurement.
{"formula": "SrZr(AsO4)2", "space_group": "C2/m", "property": "band gap", "method": {"name": "HSE06, without phonons or spin–orbit coupling, but for the values that name the coupling", "program": "dft"}, "notes": ["Coordinates of k are in the reciprocal axes of the conventional cell."], "values": {"band_gap_eV": 5.41, "gap_type": "direct", "valence_top_at": "zone-boundary point k = (1, 0, 0)", "conduction_bottom_at": "zone-boundary point k = (1, 0, 0)", "least_direct_gap_eV": 5.41, "band_gap_with_spin_orbit_eV": 5.41}, "structure": {"cell": {"a": 8.453, "b": 5.604, "c": 7.6, "beta": 92.16}, "sites": [["Sr", "2a", 0, 0, 0], ["Zr", "2c", 0, 0, 0.5], ["As", "4i", 0.3668, 0, 0.7289], ["O", "4i", 0.2377, 0, 0.5549], ["O", "4i", 0.2931, 0, 0.9268], ["O", "8j", 0.0197, 0.2511, 0.2941]], "relaxed_in": "r²SCAN", "starting_structure": "a calculated one, made by putting other elements into a structure from the Materials Project or the Crystallography Open Database and relaxing it with the learned potential PET-OMat"}, "ground_state": {"method": "r²SCAN", "program": "dft", "energy_above_hull_meV_per_atom": 14, "band_gap_eV": 4.19, "magnetic_order": "none"}, "notes_on_the_results": {"notes": ["Spin–orbit coupling doesn't change the gap in r²SCAN on this structure, and so is taken not to change HSE06's."], "on_the_method": {"known_error": "In our tests on crystals other than halides to which it gave 4 to 6 eV, HSE06 missed 14 measured band gaps by 0.4 eV on average, nearly always too narrow, and 28 edges of absorption by as much, either way."}}, "run_times": {"this_property": ["HSE06 single point with band energies (12 atoms, 36 k-points, bands at 5 k-points): 17 s on 16 vCPUs (AMD EPYC).", "r²SCAN+SOC single point with band energies (12 atoms, 48 k-points, with a search for the band edges over many further k-points): 17 s on 16 vCPUs (AMD EPYC).", "Together these used 9.1 vCPU-minutes.", "Of these, the runs added for a study of the band edges with spin–orbit coupling (methods run: r²SCAN+SOC) used 4.5 vCPU-minutes.", "A calculation may also rest on runs that weren't added for it."]}}